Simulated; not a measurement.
{"formula": "Mg5Te4S", "space_group": "P3m1", "property": "orbital make-up of the electronic states", "method": {"name": "r²SCAN+rVV10, with Löwdin's projections of the states", "program": "our DFT code", "known_error": "In our tests on 61 crystals, our DFT code and VASP agreed within 0.05 eV on a centre and 1 point on a share nine times in ten, but another choice of orbitals often changes a share by 10 to 60% of itself, and typically moves a centre by 0.1 eV, or by 0.3 for an early metal's d and 0.7 for a metal's p."}, "notes": ["Our DFT code projects the states on free atoms' orbitals, made orthogonal by Löwdin's method, and our own script averages over energy, so counts and shares are approximate.", "A shell's centre is the mean energy of the middle 80% of its filled states, over all its element's atoms, and its marks are the means around their 10% and 90% points. Its count includes its share of the bonds, so a formally empty shell has one too.", "Energies are from the valence-band top, and states are counted down to −17 eV. A shell may have gaps between its marks, so its centre is a mean and needn't be a level. Weight in a distant band can pull a mark far out, and the centre too.", "The shares of the highest filled and the lowest empty state are means over any states that are degenerate with them. Those within 0.3 eV can differ, since a flatter band nearby can outweigh that state.", "These states are calculated without spin–orbit coupling, which would split Te 5p.", "The remaining notes are on the crystal's structure and ground state.", "The gap in r²SCAN+rVV10 is typically 20 to 30% too narrow, by our tests.", "With spin–orbit coupling a gap in r²SCAN+rVV10 is usually too narrow, so it needn't be nearer the real one than the gap without."], "caution": "Some of these results are doubtful; see the notes after them.", "structure": {"cell": {"a": 4.452, "c": 36.175}, "sites": [["Mg", "1a", 0, 0, 0], ["Mg", "1a", 0, 0, 0.1863], ["Mg", "1a", 0, 0, 0.3727], ["Mg", "1a", 0, 0, 0.5818], ["Mg", "1a", 0, 0, 0.791], ["Mg", "1b", "1/3", "2/3", 0.0814], ["Mg", "1b", "1/3", "2/3", 0.2677], ["Mg", "1b", "1/3", "2/3", 0.4772], ["Mg", "1b", "1/3", "2/3", 0.6864], ["Mg", "1b", "1/3", "2/3", 0.8956], ["Te", "1a", 0, 0, 0.1091], ["Te", "1a", 0, 0, 0.2955], ["Te", "1a", 0, 0, 0.5046], ["Te", "1a", 0, 0, 0.7137], ["Te", "1a", 0, 0, 0.9228], ["Te", "1b", "1/3", "2/3", 0.4], ["Te", "1b", "1/3", "2/3", 0.6092], ["Te", "1b", "1/3", "2/3", 0.8183], ["S", "1b", "1/3", "2/3", 0.0144], ["S", "1b", "1/3", "2/3", 0.2007]], "relaxed_in": "r²SCAN+rVV10", "starting_structure": "a calculated one from the Alexandria database"}, "values": {"filled_shells": {"Te 5s": {"electrons_per_atom": 1.9, "centre_eV": -10.23, "lower_mark_eV": -10.6, "upper_mark_eV": -9.4}, "Te 5p": {"electrons_per_atom": 5.4, "centre_eV": -1.72, "lower_mark_eV": -3.3, "upper_mark_eV": -0.7}, "S 3p": {"electrons_per_atom": 5.4, "centre_eV": -2.55, "lower_mark_eV": -3.7, "upper_mark_eV": -1.3}}, "shares_within_0.3_eV_of_the_valence_band_top_percent": {"Te 5p": 97, "S 3p": 1, "the rest": 3}, "shares_within_0.3_eV_of_the_conduction_band_bottom_percent": {"Te 5p": 6, "Te 5s": 5, "S 3p": 3, "the rest": 86}, "shares_of_the_highest_filled_state_percent": {"Te 5p": 98, "the rest": 2}, "shares_of_the_lowest_empty_state_percent": {"Te 5s": 7, "Te 5p": 5, "the rest": 88}}, "ground_state": {"method": "r²SCAN+rVV10", "program": "our DFT code", "energy_above_hull_meV_per_atom": 50, "magnetic_order": "none"}, "notes_on_the_results": {"notes": ["The rest of the states lies in shells that aren't named, such as most elements' outer s, or in no orbital, as between the atoms. At the conduction-band bottom it is so large that the named shells are a poor description. Most metals' empty p shells aren't projected on, so their neighbours' counts and shares take in part of that weight."]}, "run_times": {"this_property": ["Our DFT code, r²SCAN+rVV10 single point with density of states (20 atoms, 147 k-points, 675-point k-mesh for the density of states): 1.8 min on 16 vCPUs (AMD EPYC)."]}}